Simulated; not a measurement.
{"formula": "K2La2US6", "space_group": "C2/m", "property": "electric field gradients and quadrupole couplings", "method": {"name": "r²SCAN+rVV10", "program": "dft", "known_error": "In our tests on 74 crystals, none a known magnet or with a U, 83 quadrupole couplings lay typically 10% from the measured ones, but small ones can be far off, and in four salts with nearly degenerate d orbitals Fe's Mössbauer splittings were mostly 1.6 to 3 times too large."}, "notes": ["The gradients are for atoms at rest. Vzz is the tensor's principal value of largest size. A coupling is the size of eQVzz/h, for the isotope's tabulated quadrupole moment Q (Stone, IAEA, INDC(NDS)-0833, 2021). A site's number counts its element's sites in the structure's order.", "Spin–orbit coupling is left out, which can move the gradients at and beside U. In our tests it moved some heavy elements' by next to nothing, and Bi's in Bi₂Se₃ by over half.", "The remaining notes are on the crystal's structure and ground state.", "A partly filled 5f shell has several states in r²SCAN, and a calculation can end in one that is up to 0.1 eV per atom above the lowest, with another gap and another ranking of the magnetic orders.", "The ground state's moments on uranium are the spins alone, without the orbital moments that spin–orbit coupling brings. The real moments on uranium, and their order, may be quite different, or they may vanish.", "r²SCAN puts the filled 5f levels of uranium too high and the empty ones too low, so the real gap may be much wider than r²SCAN's.", "With spin–orbit coupling a gap in r²SCAN+rVV10 is usually too narrow, so it needn't be nearer the real one than the gap without.", "r²SCAN+rVV10 can choose the wrong magnetic order, or give one to a crystal that really has none."], "caution": "Some of these results are doubtful; see the notes after them.", "structure": {"cell": {"a": 7.31, "b": 12.549, "c": 7.687, "beta": 108.55}, "sites": [["K", "4g", 0, 0.17, 0], ["La", "4h", 0, 0.3345, 0.5], ["U", "2c", 0, 0, 0.5], ["S", "4i", 0.2428, 0, 0.298], ["S", "8j", 0.2247, 0.1608, 0.702]], "relaxed_in": "r²SCAN+rVV10", "starting_structure": "a calculated one from the Alexandria database"}, "values": {"sites": {"K": {"Vzz_1e21_V_per_m2": -1.2, "asymmetry": 0.09, "isotope": "39K", "quadrupole_coupling_size_MHz": 1.74, "highest_NQR_line_MHz": 0.873}, "La": {"Vzz_1e21_V_per_m2": 8.22, "asymmetry": 0.03, "Vzz_axis": "at 62° to its shortest bond (to S)", "isotope": "139La", "quadrupole_coupling_size_MHz": 40.9, "highest_NQR_line_MHz": 8.77}, "U": {"Vzz_1e21_V_per_m2": null}, "S1": {"Vzz_1e21_V_per_m2": -0.6, "asymmetry": 0.68, "isotope": "33S", "quadrupole_coupling_size_MHz": 1.01, "highest_NQR_line_MHz": 0.541}, "S2": {"Vzz_1e21_V_per_m2": 0.94, "asymmetry": 0.91, "isotope": "33S", "quadrupole_coupling_size_MHz": 1.58, "highest_NQR_line_MHz": 0.893}}}, "ground_state": {"method": "r²SCAN+rVV10", "program": "dft", "energy_above_hull_meV_per_atom": 61, "magnetic_order": "antiferromagnetic", "kind_of_order_is_decided_in_this_method": false}, "notes_on_the_results": {"notes": ["In 10²¹ V/m², Vzz comes out as +9.89 (asymmetry 0.73) at U. That isn't given as a value, since the f shell may be partly filled, and this calculation can't be relied on for which of its orbitals are filled.", "The gradients are those of the magnetic state, whose order, uneven filling of the orbitals or slight distortion can give a site a gradient or an asymmetry that the structure's symmetry forbids. Where it makes a site's atoms differ, the largest is given. Vzz runs from −0.78 to +0.94 at S2. An NQR line leaves out the hyperfine field of that order, which would split it.", "Where the asymmetry is near 1, Vzz's sign and axis say little.", "The remaining notes are on the crystal's structure and ground state.", "The magnetic order is undecided, since the lowest states are too close to rank with confidence.", "The gap depends on the order: in r²SCAN+rVV10 and on the same k-points, another state, with a net moment of 2.0 μB per formula unit, has a gap that is 0.10 eV narrower.", "In its magnetic order, a distortion strains the crystal by up to 0.2%, which is averaged out in the structure that is given."]}, "run_times": {"this_property": ["r²SCAN+rVV10 single point with electric field gradients (22 atoms, 60 k-points, spin-polarised): 7.8 min on 16 vCPUs (Intel Xeon)."]}}